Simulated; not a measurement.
{"formula": "Cd4ZnS5", "space_group": "R3m", "property": "effective masses", "method": {"name": "r²SCAN without spin–orbit coupling or phonons, as the bare bands' conductivity masses, averaged over each edge's carriers at 300 K", "program": "The DFT code and BoltzTraP2 26.3.1", "known_error": "In our tests against HSE06 with spin–orbit coupling, r²SCAN's mean masses were 8% off for the electrons of 12 semiconductors and 13% off for the holes of nine, which were mostly too light."}, "notes": ["A carrier's mass is the harmonic mean over directions.", "The distance to the next band is the least at one k-point, among the states within 0.1 eV of the edge.", "Spin–orbit coupling splits a degenerate valence top, and can make the holes' density-of-states mass lighter.", "The remaining notes are on the crystal's structure and ground state.", "The gap in r²SCAN is typically 20 to 30% too narrow, by our tests."], "values": {"electron_mass_mₑ": 0.17, "electron_masses_by_direction_mₑ": {"in the ab plane": 0.17, "along c": 0.17}, "electron_density_of_states_mass_mₑ": 0.17, "effective_density_of_conduction_states_at_300_K_per_cm3": 1.7e+18, "conduction_bottom_at": "Γ", "distance_to_the_next_conduction_band_eV": 0.99, "hole_mass_mₑ": 1.0, "hole_masses_by_direction_mₑ": {"in the ab plane": 0.76, "along c": 3.4}, "hole_density_of_states_mass_mₑ": 1.9, "effective_density_of_valence_states_at_300_K_per_cm3": 6.5e+19, "valence_top_at": "Γ", "distance_to_the_next_valence_band_eV": 0.0}, "structure": {"cell": {"a": 4.078, "c": 50.372}, "sites": [["Cd", "3a", 0, 0, 0], ["Cd", "3a", 0, 0, 0.1963], ["Cd", "3a", 0, 0, 0.4019], ["Cd", "3a", 0, 0, 0.5981], ["Zn", "3a", 0, 0, 0.7988], ["S", "3a", 0, 0, 0.0503], ["S", "3a", 0, 0, 0.2465], ["S", "3a", 0, 0, 0.4524], ["S", "3a", 0, 0, 0.6484], ["S", "3a", 0, 0, 0.8449]], "relaxed_in": "r²SCAN", "starting_structure": "a calculated one from the Alexandria database"}, "ground_state": {"method": "r²SCAN", "program": "dft", "energy_above_hull_meV_per_atom": 24, "magnetic_order": "none"}, "notes_on_the_results": {"notes": ["Two bands meet at the valence top."]}, "run_times": {"this_property": ["r²SCAN single point with band energies, 2 runs (10 atoms, 49 k-points): 10 s (bands at 28 k-points) and 33 s (bands at 85 k-points) on 4 vCPUs.", "r²SCAN single point with band energies, 4 runs (10 atoms, 49 k-points): from 16 s (bands at 140 k-points) to 42 s (bands at 320 k-points) on 16 vCPUs, summing to 2.0 min.", "BoltzTraP2, band interpolation and Boltzmann transport (10 atoms, 8 bands, 454 irreducible k-points): 11 s on 4 vCPUs (AMD EPYC).", "Together these used 35 vCPU-minutes."]}}